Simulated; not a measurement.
{"formula": "TiPdZn", "space_group": "I4mm", "property": "altermagnetism and spin splitting", "method": {"name": "r²SCAN", "program": "dft", "known_error": "Its classing of a given order agreed with a second analysis for all 137 antiferromagnets in our tests, so it is as sure as the calculated order and structure."}, "notes": ["The remaining notes are on the crystal's structure and ground state.", "r²SCAN can give a metal moments that are too large, or that the real one lacks, and can choose the wrong order."], "caution": "The crystal's structure or ground state is in some doubt; see the notes after the results.", "structure": {"cell": {"a": 3.254, "c": 8.454}, "sites": [["Ti", "2a", 0, 0, 0], ["Pd", "2a", 0, 0, 0.3283], ["Zn", "2a", 0, 0, 0.6689]], "relaxed_in": "r²SCAN", "starting_structure": "a calculated one from the Open Quantum Materials Database"}, "values": {"is_altermagnet": false, "largest_spin_moment_within_a_sphere_μB": 0.52}, "ground_state": {"method": "r²SCAN", "program": "dft", "energy_above_hull_meV_per_atom": 28, "magnetic_order": "antiferromagnetic"}, "notes_on_the_results": {"notes": ["In the calculated order, spins are parallel out to 4.60 Å, and opposed in all of the Ti–Ti pairs at 4.81 Å and in none at 6.51 Å. The real crystal's pattern can be another.", "It isn't an altermagnet, since a translation takes one spin's atoms to the other's, which makes the two spins' bands the same at every k-point. None of the orders that were searched is one.", "The remaining notes are on the crystal's structure and ground state.", "The crystal lies 28 meV per atom above another structure of this formula, one built by analogy with a form of TiPtAl, in space group P6_3/mmc."]}}